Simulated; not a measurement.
{"formula": "MnPtSi", "space_group": "Pnma", "property": "relaxed structure and formation energy", "method": {"name": "r²SCAN", "program": "our DFT code", "known_error": "On magnetic metals in our tests, it missed measured formation enthalpies by 0.08 eV per atom and volumes by 2% on average. Its competing phases and elements may have used any of our builds. Put on one zero, their energies agreed within 0.13 meV per atom in nine of ten, but about one magnetic run in fifty ended in another state."}, "notes": ["A learned potential took the relaxation's first steps, and DFT finished it. No distortion of lower symmetry was looked for, except any that an order of spins or orbitals brings, so the crystal may be unstable against one.", "The values with spin–orbit coupling rest on a further run, with no atom moved and the spins started along c. All the others leave it out. In our tests on six compounds, our DFT code and VASP differed by 0.01 eV per atom on average in the coupling's effect on the formation energy.", "The hull is built from a list of measured and predicted phases of these elements, in the same method. Most of those were relaxed by a learned potential and then loosely by DFT, which in a few left the potential's cell as it was.", "In our tests the cohesive energies of 22 transition metals missed by 0.4 eV per atom on average, and a compound carries its elements' errors in proportion.", "The states at the Fermi level are averaged over about 0.1 eV.", "The formation energy is relative to antiferromagnetic δ-Mn (lower in r²SCAN than its usual form), fcc Pt and diamond Si.", "Our list of phases has no other structure of this formula, so none was compared.", "r²SCAN can give a metal moments that are too large, or that the real one lacks, and can choose the wrong order.", "r²SCAN's large moments on Mn made several metals' volumes over 5% too large in our tests."], "structure": {"cell": {"a": 6.271, "b": 3.808, "c": 7.28}, "sites": [["Mn", "4c", 0.027, 0.25, 0.1678], ["Pt", "4c", 0.1558, 0.25, 0.5666], ["Si", "4c", 0.2631, 0.25, 0.8761]], "relaxed_in": "r²SCAN", "before_relaxation": {"source": "a calculated one from the Open Quantum Materials Database", "space_group": "Pnma", "cell": {"a": 6.218, "b": 3.741, "c": 7.331}, "sites": [["Mn", "4c", 0.029, 0.25, 0.1669], ["Pt", "4c", 0.1506, 0.25, 0.57], ["Si", "4c", 0.2522, 0.25, 0.8778]]}}, "values": {"formation_energy_eV_per_atom": -0.668, "energy_above_hull_meV_per_atom": 0, "cohesive_energy_eV_per_atom": 5.19, "band_gap_eV": 0.0, "states_at_fermi_level_per_eV_per_atom": 0.4, "unenhanced_sommerfeld_coefficient_mJ_per_K2_per_mol_of_atoms": 0.94, "density_g_per_cm3": 10.63, "volume_Å3_per_atom": 14.49, "magnetic_order": "ferromagnetic", "kind_of_order_is_decided_in_this_method": true, "net_moment_μB_per_formula_unit": 3.51, "formation_energy_with_spin_orbit_eV_per_atom": -0.655, "band_gap_with_spin_orbit_eV": 0.0, "states_at_fermi_level_with_spin_orbit_per_eV_per_atom": 0.41, "dimensions_of_bonding": 3, "is_polar": false, "nearest_neighbours_Å": {"Pt–Si": 2.35, "Mn–Si": 2.59}, "neighbours": {"Mn": "5 Si (1 at 2.59, 2 at 2.65 and 2 at 2.77 Å), 6 Pt at 2.85 to 3.01 Å and 2 Mn at 3.12 Å", "Pt": "4 Si (1 at 2.35, 2 at 2.41 and 1 at 2.50 Å), 6 Mn at 2.85 to 3.01 Å and 2 Pt at 2.90 Å [distorted cuboctahedron]", "Si": "4 Pt (1 at 2.35, 2 at 2.41 and 1 at 2.50 Å) and 5 Mn (1 at 2.59, 2 at 2.65 and 2 at 2.77 Å)"}, "shortest_distances_of_other_pairs_Å": {"Si–Si": 3.63}, "lowest_mixture_of_other_formulas": [{"formula": "Pt2MnSi", "space_group": "Cmcm", "share_of_atoms": 0.5, "formation_energy_eV_per_atom": -0.727, "structure_is_from": "Alexandria"}, {"formula": "Mn5Si3", "space_group": "P6_3/mcm", "share_of_atoms": 0.333, "formation_energy_eV_per_atom": -0.378, "structure_is_from": "the Materials Project"}, {"formula": "PtSi", "space_group": "Pnma", "share_of_atoms": 0.167, "formation_energy_eV_per_atom": -0.69, "structure_is_from": "the Materials Project"}], "energy_above_that_mixture_meV_per_atom": -63}, "measured": ["Measured: saturation moment per atom 1 μB (orthorhombic TiNiSi-type, in a saturating field, 2 K, pulsed-field magnetisation up to 600 kOe)."], "notes_on_the_results": {"notes": ["The relaxed crystal is itself among the listed phases, one built by analogy with a form of MnNiSi."]}, "run_times": {"relaxation_and_ground_state": ["The learned potential PET-OMat, first guess at the structure, which DFT may not use (12 atoms): 8 s on 4 vCPUs (Intel Xeon).", "Our DFT code, r²SCAN single point, 4 runs (12 atoms, spin-polarised): from 14 s (48 k-points) to 37 s (240 k-points, light settings) on 4 vCPUs (AMD EPYC), summing to 1.9 min.", "Our DFT code, r²SCAN single point, 15 runs (spin-polarised): from 8 s (12 atoms, 240 k-points, light settings) to 37 s (24 atoms, 270 k-points) on 16 vCPUs, summing to 5.4 min.", "Our DFT code, r²SCAN relaxation, 3 runs (spin-polarised): from 19 s (12 atoms, 240 k-points, 7 steps) to 35 s (24 atoms, 120 k-points, 6 steps) on 16 vCPUs (AMD EPYC), summing to 78 s.", "Our DFT code, r²SCAN single point with band energies (12 atoms, 540 k-points, bands at 246 k-points, spin-polarised): 32 s on 16 vCPUs (AMD EPYC).", "Our DFT code, r²SCAN single point with density of states (12 atoms, 108 k-points, 864-point k-mesh for the density of states, spin-polarised): 15 s on 16 vCPUs (AMD EPYC).", "Our DFT code, r²SCAN+SOC single point with density of states (12 atoms, 108 k-points, 864-point k-mesh for the density of states): 47 s on 16 vCPUs (AMD EPYC).", "Together these used 2.3 vCPU-hours."]}}